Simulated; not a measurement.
{"material": "amorphous SiO₂/largely crystalline HfO₂ with an oxide layer of 75% Dy and 25% Sm", "family": "dipole layers between amorphous silica and largely crystalline hafnia", "design": {"dopant": "Dy", "codopant": "Sm", "share": 25}, "added_cations_1e14_per_cm2": {"Dy": 5.44, "Sm": 1.81}, "method": "Learned potentials made this structure. NEP89 quenched the two films, and PET-MAD relaxed them, and then, with every mass set to 25 u, melted the middle of the stack at 5000 K, held it at 3200 K for 4.5 ps, cooled it to 1400 K in 9 ps and then to 100 K, and relaxed it. r²SCAN in our DFT code at 500 eV (PAW, Γ point, dipole correction) then relaxed it for up to 12 steps, towards 0.12 eV/Å. Atoms tagged 0 stayed where the potentials put them, and those tagged 2 moved as one body. The undoped stacks' and crystalline oxides' values were calculated beforehand in our DFT code, with the same PAW files. A threshold shift is the vacuum step of a blank, which is the same stack with a layer of HfO₂, less this stack's. The learned potential is poor for open 4f shells, so it melted Y in place of Dy, and only the DFT relaxation tells the two apart. There Dy is trivalent, with its 4f electrons held in the core, so their levels are left out of the gap. The learned potential is poor for open 4f shells, so it melted Y in place of Sm, and only the DFT relaxation tells the two apart. There Sm is trivalent, with its 4f electrons held in the core, so their levels are left out of the gap.", "check_against_measurements": "This method missed its check: for six elements, differences between mean shifts were 0.32 V off, where 0.25 was allowed and predicting no change gives 0.44. That supports a large change's direction, and not its size. The other quantities are unchecked. Measured with Dy alone, in other stacks: about −0.25 V from a 1 nm cap, of which an unknown share reached the interface (Van Elshocht et al., Journal of Vacuum Science and Technology B 27, 209, 2009). No measured shift was compared for Sm.", "limits": "There is no silicon channel, gate metal or fixed charge, and the layer was put at the interface by hand. The potentials have no explicit long-range electrostatics. PET-MAD's energies favour large dipoles more than r²SCAN's do, so it probably exaggerates differences between layers. The slab's free faces can set its gap. The melt's height is fixed by an assumed volume for each oxide, which the added thickness mostly repeats.", "note": "This is one small glass. Its step scatters from glass to glass by 0.6 to 1.2 V, depending on the layer, so only the mean of many is a prediction. A state's shares are as our DFT code divides it among the atoms, and another division would give other shares.", "caution": "Some of these results are doubtful; see the notes after them.", "zero_of_the_shifts": "The blank only adds HfO₂ to HfO₂, which should shift nothing, yet its vacuum step lies 0.26 ± 0.05 V from that of the stack with no layer, for an unknown cause. So the zero of these shifts is unsure by about that much, and those from the blank were mostly more negative than the measured ones.", "threshold_shift_of_all_cells_V": {"mean": -0.396, "standard_error": 0.062, "cells": 128, "mean_from_the_stack_with_no_layer": -0.131}, "r2SCAN": {"vacuum_step_hafnia_less_silica_eV": -0.272, "slab_gap_eV": 4.017, "highest_filled_state_shares": {"O": 0.94, "Si": 0.0, "Hf": 0.02, "Dy": 0.02, "Sm": 0.01}, "lowest_empty_state_shares": {"O": 0.69, "Si": 0.26, "Hf": 0.01, "Dy": 0.04, "Sm": 0.0}, "threshold_shift_V": -1.15, "largest_force_left_eV_per_angstrom": 0.611, "dopants": {"Dy": {"effective_coordination_number": 5.49, "oxygen_bond_angstrom": 2.254, "share_of_its_oxygens_on_Si": 0.33, "share_of_its_oxygens_on_Hf": 0.7}, "Sm": {"effective_coordination_number": 6.1, "oxygen_bond_angstrom": 2.39, "share_of_its_oxygens_on_Si": 0.42, "share_of_its_oxygens_on_Hf": 0.67}}, "Si_O_Si_bridges": 42, "oxygens_on_one_Si": 12, "O_O_bonds": 0}, "structure_from_the_learned_potentials": {"cell_angstrom": [10.5, 10.5, 29.0], "elements": "O O Si O O O O O O Si Si O Si Si Si O O O Si O O O Si O O O Si Si O O Si O O O Si O Si O O Si O O O O O Si O Si O Si Si O O Si Si Si O O O O O Si O O O O Si Si O O O O Hf Hf O Hf O O Hf O Hf O O Hf Hf O Hf O Hf O O O O O O Hf O O O O O Hf O Hf O O Hf Hf O O Hf O O O O O O O O O Hf O O O O Hf O O Hf Hf Hf O O Hf O Hf Hf O O O O O Hf O O Dy O O O Dy O O Sm Dy O O O O O O Dy Dy Dy Sm", "tags": "10000100011111010100010000011110100100011101110110011100100100010010101011121212111122212122221111112211112121212221212212112212111122222222112211111111111111111111", "positions_angstrom": [[5.371, 4.356, 10.021], [2.27, 1.735, 8.27], [4.449, 5.534, 6.072], [8.019, 7.15, 5.08], [8.524, 3.012, 6.304], [1.872, 7.762, 10.13], [5.318, 6.712, 5.332], [0.569, 9.319, 8.52], [6.514, 10.289, 7.57], [1.997, 1.739, 9.884], [5.447, 8.894, 11.443], [3.832, 9.058, 11.222], [4.745, 8.412, 15.911], [4.949, 3.007, 15.143], [6.81, 8.898, 8.388], [5.867, 10.216, 12.361], [5.598, 1.404, 5.707], [8.352, 9.018, 8.995], [6.651, 0.181, 5.972], [6.735, 7.722, 7.278], [9.37, 0.597, 7.724], [4.4, 4.259, 12.277], [8.494, 4.187, 7.417], [1.124, 5.967, 8.195], [9.398, 8.479, 6.771], [2.342, 7.92, 7.049], [1.857, 1.486, 6.682], [10.117, 3.829, 9.946], [6.0, 8.814, 9.839], [5.808, 7.634, 12.359], [8.26, 2.707, 12.16], [7.057, 4.287, 8.117], [3.145, 2.577, 10.666], [2.818, 5.676, 5.978], [5.484, 4.293, 8.462], [3.296, 8.588, 16.694], [4.62, 2.615, 6.205], [8.17, 0.663, 5.535], [8.886, 5.684, 7.001], [2.646, 9.305, 10.198], [10.05, 5.803, 16.264], [5.926, 8.234, 17.033], [1.88, 10.378, 6.45], [1.854, 0.229, 10.591], [8.562, 3.58, 13.48], [1.494, 6.172, 9.814], [4.791, 5.529, 7.668], [2.933, 3.923, 11.609], [5.65, 2.579, 16.571], [1.972, 9.331, 7.684], [1.638, 6.504, 6.729], [6.664, 2.705, 11.746], [4.729, 7.028, 15.059], [5.847, 4.094, 11.534], [9.27, 1.555, 6.4], [6.573, 7.714, 5.658], [2.554, 5.188, 10.562], [0.367, 1.914, 6.123], [4.869, 4.063, 5.473], [9.015, 1.323, 12.053], [4.868, 2.918, 7.806], [9.285, 6.987, 6.118], [3.149, 9.836, 8.676], [8.904, 3.757, 11.004], [9.59, 3.572, 8.445], [6.321, 9.27, 5.185], [5.792, 0.23, 13.969], [9.541, 9.507, 8.027], [0.674, 2.651, 10.196], [3.066, 2.214, 5.885], [0.062, 5.425, 10.351], [0.346, 6.641, 5.727], [4.886, 4.607, 19.78], [8.384, 4.485, 19.734], [10.119, 0.265, 20.133], [3.13, 0.796, 22.383], [6.658, 0.672, 20.25], [8.38, 9.888, 21.904], [4.837, 10.064, 19.812], [6.629, 7.482, 23.917], [10.053, 1.67, 18.403], [8.187, 5.654, 18.061], [10.059, 5.715, 20.025], [6.716, 1.82, 18.112], [10.13, 6.043, 22.394], [3.126, 4.669, 23.868], [8.383, 3.379, 23.49], [3.351, 3.305, 15.51], [4.881, 8.63, 23.488], [0.325, 3.238, 15.358], [1.381, 7.16, 22.102], [4.879, 1.914, 22.097], [4.88, 7.162, 22.099], [3.128, 9.92, 23.851], [6.349, 8.653, 19.772], [8.182, 9.749, 19.806], [9.815, 3.026, 19.844], [3.381, 8.727, 19.671], [8.54, 2.799, 17.439], [8.635, 8.041, 18.91], [10.128, 7.482, 23.917], [3.13, 6.043, 22.394], [3.066, 0.65, 20.259], [10.129, 6.83, 18.084], [4.995, 0.658, 18.165], [3.586, 3.361, 19.061], [6.629, 6.046, 22.391], [6.04, 6.167, 13.834], [10.134, 2.229, 23.911], [4.972, 9.652, 14.882], [8.38, 8.633, 23.489], [0.114, 5.65, 13.81], [8.385, 4.638, 21.911], [1.384, 1.913, 22.092], [1.376, 9.885, 21.904], [10.146, 8.384, 16.627], [6.632, 9.925, 23.86], [1.02, 7.98, 19.038], [4.885, 9.886, 21.905], [10.135, 4.672, 23.868], [1.546, 9.746, 19.757], [3.13, 2.226, 23.917], [6.593, 3.346, 19.404], [1.442, 7.766, 14.893], [4.876, 4.636, 21.912], [4.879, 3.379, 23.492], [1.161, 0.069, 17.945], [6.63, 4.672, 23.862], [6.738, 7.113, 18.499], [10.023, 7.322, 14.817], [1.405, 9.485, 16.022], [3.17, 5.737, 20.277], [8.379, 7.162, 22.1], [10.132, 0.794, 22.384], [6.63, 2.232, 23.913], [1.38, 8.629, 23.489], [6.63, 0.796, 22.386], [3.132, 7.48, 23.92], [10.129, 9.923, 23.859], [8.381, 1.913, 22.098], [8.259, 0.428, 18.197], [5.032, 5.96, 18.305], [1.383, 3.378, 23.49], [1.38, 4.634, 21.909], [1.509, 5.628, 17.808], [1.473, 1.862, 14.229], [1.954, 3.601, 12.83], [6.737, 5.826, 20.285], [9.26, 7.984, 13.049], [1.453, 4.226, 19.598], [0.236, 10.431, 14.56], [2.494, 0.667, 15.684], [8.776, 4.131, 15.607], [3.06, 7.039, 18.404], [5.757, 4.304, 14.616], [7.896, 6.208, 14.5], [5.03, 1.691, 14.128], [1.192, 2.691, 18.029], [6.807, 5.271, 12.067], [7.311, 0.315, 14.47], [3.147, 1.828, 17.461], [9.024, 5.72, 12.414], [8.951, 10.141, 13.334], [1.557, 4.97, 15.406]]}, "structure_after_r2SCAN": {"cell_angstrom": [10.5, 10.5, 29.0], "elements": "O O Si O O O O O O Si Si O Si Si Si O O O Si O O O Si O O O Si Si O O Si O O O Si O Si O O Si O O O O O Si O Si O Si Si O O Si Si Si O O O O O Si O O O O Si Si O O O O Hf Hf O Hf O O Hf O Hf O O Hf Hf O Hf O Hf O O O O O O Hf O O O O O Hf O Hf O O Hf Hf O O Hf O O O O O O O O O Hf O O O O Hf O O Hf Hf Hf O O Hf O Hf Hf O O O O O Hf O O Dy O O O Dy O O Sm Dy O O O O O O Dy Dy Dy Sm", "tags": "10000100011111010100010000011110100100011101110110011100100100010010101011121212111122212122221111112211112121212221212212112212111122222222112211111111111111111111", "positions_angstrom": [[5.24, 4.378, 9.997], [2.27, 1.735, 8.27], [4.449, 5.534, 6.072], [8.019, 7.15, 5.08], [8.524, 3.012, 6.304], [1.867, 7.772, 10.121], [5.318, 6.712, 5.332], [0.569, 9.319, 8.52], [6.514, 10.289, 7.57], [1.969, 1.743, 9.878], [5.439, 9.095, 11.343], [3.815, 9.116, 11.215], [4.641, 8.688, 15.599], [5.115, 3.226, 15.0], [6.81, 8.898, 8.388], [5.858, 10.496, 12.114], [5.598, 1.404, 5.707], [8.352, 9.014, 9.002], [6.651, 0.181, 5.972], [6.735, 7.722, 7.278], [9.37, 0.597, 7.724], [4.297, 4.262, 12.283], [8.494, 4.187, 7.417], [1.124, 5.967, 8.195], [9.398, 8.479, 6.771], [2.342, 7.92, 7.049], [1.857, 1.486, 6.682], [10.109, 3.854, 9.928], [5.94, 8.88, 9.761], [5.998, 7.947, 12.284], [8.171, 2.839, 12.064], [7.057, 4.287, 8.117], [3.1, 2.578, 10.666], [2.818, 5.676, 5.978], [5.484, 4.293, 8.462], [3.201, 8.944, 16.354], [4.62, 2.615, 6.205], [8.17, 0.663, 5.535], [8.886, 5.684, 7.001], [2.618, 9.32, 10.196], [10.035, 5.946, 15.832], [5.779, 8.495, 16.754], [1.88, 10.378, 6.45], [1.797, 0.233, 10.564], [8.432, 3.797, 13.294], [1.477, 6.182, 9.82], [4.791, 5.529, 7.668], [2.846, 3.904, 11.625], [6.214, 2.849, 16.165], [1.972, 9.331, 7.684], [1.638, 6.504, 6.729], [6.589, 2.799, 11.658], [4.622, 7.287, 14.789], [5.733, 4.176, 11.517], [9.27, 1.555, 6.4], [6.573, 7.714, 5.658], [2.497, 5.176, 10.575], [0.367, 1.914, 6.123], [4.869, 4.063, 5.473], [9.023, 1.497, 12.055], [4.868, 2.918, 7.806], [9.285, 6.987, 6.118], [3.149, 9.836, 8.676], [8.813, 3.802, 10.863], [9.59, 3.572, 8.445], [6.321, 9.27, 5.185], [5.748, 0.466, 13.754], [9.541, 9.507, 8.027], [0.634, 2.646, 10.202], [3.066, 2.214, 5.885], [0.026, 5.448, 10.297], [0.346, 6.641, 5.727], [4.876, 4.723, 19.302], [8.427, 4.544, 19.233], [10.154, 0.404, 19.672], [3.149, 0.947, 21.884], [6.682, 0.804, 19.739], [8.399, 10.039, 21.406], [4.854, 10.171, 19.299], [6.648, 7.634, 23.419], [10.116, 1.888, 18.056], [8.131, 5.803, 17.566], [10.043, 5.855, 19.52], [6.756, 1.933, 17.876], [10.149, 6.195, 21.896], [3.145, 4.821, 23.369], [8.402, 3.53, 22.992], [3.617, 3.464, 15.57], [4.9, 8.782, 22.99], [-0.118, 3.161, 15.144], [1.4, 7.311, 21.603], [4.898, 2.065, 21.599], [4.899, 7.313, 21.601], [3.147, 10.071, 23.352], [6.412, 8.803, 19.38], [8.241, 9.882, 19.32], [10.005, 3.174, 19.559], [3.414, 8.828, 19.224], [8.543, 3.157, 17.506], [8.632, 8.196, 18.394], [10.147, 7.633, 23.418], [3.149, 6.194, 21.896], [3.102, 0.777, 19.743], [10.143, 6.958, 17.632], [5.007, 0.871, 17.679], [3.573, 3.47, 18.606], [6.648, 6.197, 21.893], [6.028, 6.438, 13.671], [10.153, 2.38, 23.412], [4.837, 9.912, 14.555], [8.399, 8.785, 22.991], [0.168, 5.758, 13.423], [8.404, 4.789, 21.413], [1.403, 2.065, 21.594], [1.394, 10.036, 21.405], [10.23, 8.49, 16.212], [6.651, 10.077, 23.362], [1.044, 8.122, 18.575], [4.904, 10.038, 21.406], [10.154, 4.823, 23.37], [1.584, 9.859, 19.304], [3.149, 2.377, 23.419], [6.552, 3.47, 19.144], [1.556, 8.073, 14.38], [4.894, 4.787, 21.413], [4.898, 3.53, 22.994], [1.234, 0.298, 17.548], [6.649, 4.824, 23.364], [6.722, 7.252, 18.101], [10.208, 7.488, 14.348], [1.331, 9.689, 15.586], [3.189, 5.901, 19.777], [8.398, 7.314, 21.602], [10.151, 0.946, 21.886], [6.649, 2.383, 23.415], [1.399, 8.78, 22.99], [6.649, 0.948, 21.887], [3.151, 7.631, 23.422], [10.148, 10.075, 23.361], [8.4, 2.064, 21.599], [8.346, 0.633, 17.746], [5.054, 6.051, 17.804], [1.402, 3.529, 22.992], [1.399, 4.785, 21.411], [1.514, 5.788, 17.376], [0.625, 1.806, 13.695], [1.815, 3.567, 12.798], [6.752, 5.986, 19.791], [9.283, 7.968, 12.582], [1.493, 4.409, 19.158], [-0.167, 10.241, 14.115], [2.058, 0.99, 15.076], [8.357, 4.373, 15.494], [3.098, 7.172, 17.892], [5.816, 4.569, 14.428], [7.861, 6.481, 14.271], [5.112, 1.95, 13.94], [1.164, 2.967, 17.491], [6.642, 5.439, 11.906], [7.25, 0.379, 14.252], [2.987, 1.848, 17.069], [8.94, 5.833, 12.178], [8.598, 10.028, 12.862], [1.405, 4.737, 15.177]]}, "notes_on_the_results": {"known_limit": "Where our DFT code holds a lanthanide's 4f shell in the core, it uses pslibrary's PAW files with an added f projector. That projector was set by agreement with VASP, so a repeat in VASP isn't wholly independent. "}, "run_times": ["melt and quench of 2 cells with the learned potential PET-MAD, 64 runs (164 atoms): 2,102 to 5,793 s each on 4 vCPUs (AMD EPYC, Intel Xeon).", "r²SCAN relaxation in our DFT code, 128 runs (164 atoms): 162 to 1,256 s each on 16 vCPUs (AMD EPYC, Intel Xeon).", "HSE06 single point in our DFT code, 4 runs (164 atoms): 432 to 1,277 s each on 16 vCPUs (AMD EPYC, Intel Xeon)."]}